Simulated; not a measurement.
{"material": "amorphous HfO₂ on GaSb", "family": "amorphous insulators on silicon, germanium and other cubic channels", "design": {"channel": "GaSb", "host": "Hf", "guest": null, "share": 0.3, "nitrogen": 0}, "what": "one periodic stack of amorphous HfO₂ and GaSb(001), with two interfaces", "formula": "Ga48Hf50O112Sb40", "method": "A stack is periodic, with two abrupt interfaces on GaSb(001), and has no native oxide, interlayer, hydrogen or fixed charge. Both of the channel's faces end in Ga. The insulator has just enough extra anions to take the electrons of the faces' cut bonds. The insulator was melted and quenched between the faces by the learned potential PET-MAD, with every mass set to 25 u, under restraints that keep the channel whole, its back bonds free of anions, the anions apart and the film unpolarised. Then r²SCAN relaxed it for up to about eight steps at one k-point, with the channel's inner planes held, and lined up the two sides by the potentials at their atoms. The insulator's edges are medians over 6 cells of the glass alone, which PET-MAD quenched and r²SCAN relaxed. They are from PBE0 with 1/ε∞ of exact exchange, in one snapshot of PET-MAD's zero-point and 300 K vibrations. The channel's edges are HSE06's at r²SCAN's lattice, with the valence edge raised as spin–orbit coupling raises r²SCAN's. The code is our DFT code, but for the channel's lattice and spin–orbit shift and the glass's ε∞, which are VASP's.", "check_against_measurements": {"summary": "This method failed its check, against internal photoemission from one group on 12 channels and photoemission from seven groups on silicon. Between channels, a change in the insulator's conduction edge over the channel's valence edge was 0.68 eV off (root mean square), where 0.5 was allowed and predicting no change gives 0.70. A change of insulator was 0.69 eV off for electrons, against 0.64, and 0.87 for holes, against 0.92. Without silica, both were about twice as far off as predicting no change. Against internal photoemission, the conduction edges of insulators other than silica lay 0.5 eV too low on silicon, on average, and 0.5 eV too high on germanium. Barriers for holes were 0.7 eV too high on average, and Al₂O₃'s and HfO₂'s on silicon 0.9 to 2.3 eV too high. Nine of the alloy channels weren't compared, SiGe among them. The channel's gap, which the barrier for electrons subtracts, is unchecked, as are the density, the permittivity and the bonds.", "properties": {}}, "caveats": ["The potential feels no long-range field, and it sets where the ions near the interface end up, and so the interface's dipole. Melting eight pairs again in r²SCAN moved their mean barriers by up to 0.7 eV, and the standard errors leave that out.", "A stack has a gap if r²SCAN gives it over 0.3 eV at its one k-point. The others are averaged in, and the mean is unsound if they are the majority.", "By our own rule, a cell is partly crystallised if its cations' strongest Bragg peak is over half a perfect crystal's. Glassy ones have 0.15 to 0.4 of it, and some lie between.", "The hybrid's gaps of these glasses can miss those of real films by about 2 eV either way. Silica's is 9.9 eV against a measured 8.9 (Afanas'ev and Stesmans, 2000)."], "this_stack": {"electron_barrier_ev": 2.62, "hole_barrier_ev": 3.096, "r2scan_gap_at_one_k_point_ev": 1.099}, "mean_of_all_stacks": {"electron_barrier_ev": 2.408, "hole_barrier_ev": 3.308, "percent_with_a_gap": 100.0}, "partly_crystallised": false, "strongest_bragg_peak_of_the_cations": 0.272, "mean_atom_of_the_channel_faces": {"bonds_to_insulator_anions": 2.0, "bonds_to_insulator_cations": 0.0, "bonds_along_the_face": 0.0, "share_with_under_four_bonds": 0.0}, "largest_force_left_ev_angstrom": 0.528, "quench_ps": 13.8, "structure_from_learned_potential": {"lattice_angstrom": [[12.272, 0.0, 0.0], [0.0, 12.272, 0.0], [0.0, 0.0, 33.004]], "sites_fractional": [["Ga", 0.9697, 0.9721, 0.4701], ["Ga", 0.2778, 0.2836, 0.4601], ["Ga", 0.9674, 0.4833, 0.482], ["Ga", 0.2674, 0.7802, 0.4697], ["Ga", 0.46, 0.9598, 0.4732], ["Ga", 0.7788, 0.2753, 0.4701], ["Ga", 0.4781, 0.4836, 0.4586], ["Ga", 0.7661, 0.7792, 0.4558], ["Sb", 0.1156, 0.3881, 0.4242], ["Sb", 0.3765, 0.1194, 0.4213], ["Sb", 0.1227, 0.8796, 0.4204], ["Sb", 0.3687, 0.6346, 0.4197], ["Sb", 0.6308, 0.3724, 0.4198], ["Sb", 0.8753, 0.125, 0.4229], ["Sb", 0.6101, 0.882, 0.4182], ["Sb", 0.8797, 0.6198, 0.4221], ["Ga", 0.0026, 0.2522, 0.3753], ["Ga", 0.2473, 0.0028, 0.373], ["Ga", 0.0034, 0.7483, 0.3738], ["Ga", 0.245, 0.5022, 0.3741], ["Ga", 0.5013, 0.2444, 0.3735], ["Ga", 0.7473, 0.0044, 0.3737], ["Ga", 0.4992, 0.748, 0.3717], ["Ga", 0.7518, 0.5029, 0.373], ["Sb", 0.125, 0.125, 0.3254], ["Sb", 0.375, 0.375, 0.3254], ["Sb", 0.125, 0.625, 0.3254], ["Sb", 0.375, 0.875, 0.3254], ["Sb", 0.625, 0.125, 0.3254], ["Sb", 0.875, 0.375, 0.3254], ["Sb", 0.625, 0.625, 0.3254], ["Sb", 0.875, 0.875, 0.3254], ["Ga", 0.0, 0.0, 0.2789], ["Ga", 0.25, 0.25, 0.2789], ["Ga", 0.0, 0.5, 0.2789], ["Ga", 0.25, 0.75, 0.2789], ["Ga", 0.5, 0.0, 0.2789], ["Ga", 0.75, 0.25, 0.2789], ["Ga", 0.5, 0.5, 0.2789], ["Ga", 0.75, 0.75, 0.2789], ["Sb", 0.125, 0.375, 0.2324], ["Sb", 0.375, 0.125, 0.2324], ["Sb", 0.125, 0.875, 0.2324], ["Sb", 0.375, 0.625, 0.2324], ["Sb", 0.625, 0.375, 0.2324], ["Sb", 0.875, 0.125, 0.2324], ["Sb", 0.625, 0.875, 0.2324], ["Sb", 0.875, 0.625, 0.2324], ["Ga", 0.0, 0.25, 0.1859], ["Ga", 0.25, 0.0, 0.1859], ["Ga", 0.0, 0.75, 0.1859], ["Ga", 0.25, 0.5, 0.1859], ["Ga", 0.5, 0.25, 0.1859], ["Ga", 0.75, 0.0, 0.1859], ["Ga", 0.5, 0.75, 0.1859], ["Ga", 0.75, 0.5, 0.1859], ["Sb", 0.125, 0.125, 0.1394], ["Sb", 0.375, 0.375, 0.1394], ["Sb", 0.125, 0.625, 0.1394], ["Sb", 0.375, 0.875, 0.1394], ["Sb", 0.625, 0.125, 0.1394], ["Sb", 0.875, 0.375, 0.1394], ["Sb", 0.625, 0.625, 0.1394], ["Sb", 0.875, 0.875, 0.1394], ["Ga", 0.999, 0.994, 0.0915], ["Ga", 0.2529, 0.2492, 0.0936], ["Ga", 0.9996, 0.5041, 0.0928], ["Ga", 0.249, 0.7559, 0.091], ["Ga", 0.5023, 0.9928, 0.092], ["Ga", 0.7537, 0.2473, 0.0947], ["Ga", 0.5003, 0.4992, 0.0927], ["Ga", 0.7537, 0.7535, 0.0898], ["Sb", 0.1384, 0.388, 0.0504], ["Sb", 0.3669, 0.1127, 0.0483], ["Sb", 0.1224, 0.876, 0.0397], ["Sb", 0.3789, 0.6294, 0.0453], ["Sb", 0.6375, 0.3775, 0.0498], ["Sb", 0.8681, 0.1199, 0.0467], ["Sb", 0.6331, 0.8859, 0.0402], ["Sb", 0.8932, 0.638, 0.0438], ["Ga", 0.9996, 0.2619, 0.0148], ["Ga", 0.2033, 0.0457, 0.9982], ["Ga", 0.0427, 0.7242, 0.9878], ["Ga", 0.2379, 0.5279, 0.9989], ["Ga", 0.5104, 0.2376, 0.0143], ["Ga", 0.724, 0.0454, 0.9905], ["Ga", 0.5342, 0.723, 0.0024], ["Ga", 0.7509, 0.518, 0.0056], ["O", 0.688, 0.6568, 0.7026], ["O", 0.7045, 0.9429, 0.5729], ["O", 0.3867, 0.5389, 0.8467], ["O", 0.0801, 0.1952, 0.7323], ["Hf", 0.5705, 0.5737, 0.8316], ["Hf", 0.8165, 0.8781, 0.9015], ["O", 0.0232, 0.7849, 0.9369], ["O", 0.4147, 0.2713, 0.8414], ["Hf", 0.8191, 0.1299, 0.8838], ["O", 0.6084, 0.1302, 0.6053], ["O", 0.8257, 0.608, 0.6473], ["O", 0.7924, 0.7819, 0.9506], ["O", 0.1802, 0.4418, 0.8448], ["O", 0.2889, 0.6909, 0.8013], ["O", 0.0129, 0.5546, 0.6917], ["O", 0.5396, 0.0269, 0.5116], ["O", 0.2935, 0.3551, 0.7844], ["O", 0.2629, 0.5678, 0.6513], ["O", 0.9336, 0.9911, 0.881], ["O", 0.4165, 0.2748, 0.735], ["O", 0.511, 0.9872, 0.912], ["O", 0.7256, 0.4831, 0.5561], ["Hf", 0.0409, 0.0935, 0.8506], ["Hf", 0.0764, 0.8736, 0.801], ["Hf", 0.7751, 0.9494, 0.7956], ["O", 0.1264, 0.6038, 0.9755], ["Hf", 0.1654, 0.105, 0.5362], ["O", 0.529, 0.5166, 0.513], ["Hf", 0.1772, 0.5396, 0.7041], ["O", 0.4945, 0.6923, 0.74], ["O", 0.5341, 0.7407, 0.9448], ["Hf", 0.5265, 0.1564, 0.7185], ["O", 0.3665, 0.0013, 0.8417], ["O", 0.8993, 0.3453, 0.9866], ["O", 0.6634, 0.1979, 0.8813], ["O", 0.4925, 0.7183, 0.8524], ["Hf", 0.5569, 0.8383, 0.7217], ["O", 0.2129, 0.877, 0.7683], ["O", 0.0754, 0.6426, 0.6112], ["O", 0.0087, 0.5368, 0.906], ["O", 0.7044, 0.6411, 0.812], ["O", 0.3747, 0.8548, 0.4991], ["O", 0.1929, 0.1359, 0.8733], ["Hf", 0.2988, 0.519, 0.7911], ["O", 0.193, 0.7232, 0.699], ["Hf", 0.3793, 0.9875, 0.6669], ["O", 0.491, 0.0978, 0.774], ["O", 0.2554, 0.1522, 0.791], ["O", 0.1662, 0.7204, 0.5013], ["O", 0.1773, 0.3712, 0.7109], ["O", 0.7361, 0.7137, 0.5834], ["O", 0.7935, 0.524, 0.9487], ["O", 0.107, 0.1697, 0.9881], ["Hf", 0.2125, 0.732, 0.6367], ["O", 0.6398, 0.5468, 0.8877], ["O", 0.296, 0.4836, 0.9474], ["Hf", 0.135, 0.2047, 0.9289], ["O", 0.0049, 0.5663, 0.5245], ["O", 0.6668, 0.8783, 0.7617], ["O", 0.0296, 0.0354, 0.7933], ["Hf", 0.4331, 0.4056, 0.5433], ["O", 0.0385, 0.0314, 0.5129], ["O", 0.9483, 0.7987, 0.556], ["O", 0.2197, 0.2218, 0.5042], ["O", 0.717, 0.2332, 0.5217], ["O", 0.8745, 0.7367, 0.8733], ["O", 0.5217, 0.5918, 0.6636], ["Hf", 0.5944, 0.1413, 0.5451], ["Hf", 0.5645, 0.5502, 0.7204], ["O", 0.6727, 0.7982, 0.8884], ["O", 0.0578, 0.7325, 0.8298], ["Hf", 0.0398, 0.4287, 0.8052], ["O", 0.0652, 0.3981, 0.6448], ["O", 0.4083, 0.3322, 0.9924], ["O", 0.6042, 0.402, 0.8313], ["O", 0.6211, 0.2647, 0.7596], ["Hf", 0.8116, 0.1788, 0.6482], ["Hf", 0.2692, 0.9785, 0.8865], ["O", 0.7145, 0.4856, 0.7427], ["O", 0.3915, 0.8405, 0.6923], ["O", 0.8979, 0.6524, 0.7542], ["Hf", 0.4859, 0.3209, 0.7907], ["O", 0.1874, 0.797, 0.5782], ["Hf", 0.6623, 0.673, 0.6389], ["Hf", 0.406, 0.5648, 0.6175], ["Hf", 0.6453, 0.6103, 0.5433], ["O", 0.3796, 0.3832, 0.4835], ["O", 0.1373, 0.938, 0.8538], ["O", 0.1395, 0.1898, 0.5849], ["O", 0.8823, 0.2068, 0.5881], ["O", 0.823, 0.3274, 0.8967], ["O", 0.3166, 0.5794, 0.7349], ["O", 0.4321, 0.8765, 0.7642], ["O", 0.8731, 0.3687, 0.4998], ["Hf", 0.561, 0.288, 0.637], ["O", 0.9916, 0.176, 0.9051], ["O", 0.857, 0.4144, 0.6861], ["O", 0.7437, 0.9901, 0.8547], ["Hf", 0.0726, 0.7005, 0.548], ["Hf", 0.8652, 0.6735, 0.8114], ["O", 0.3203, 0.0792, 0.717], ["O", 0.7194, 0.3081, 0.6154], ["O", 0.4849, 0.4089, 0.6062], ["Hf", 0.2505, 0.2719, 0.8379], ["Hf", 0.6672, 0.375, 0.885], ["O", 0.8999, 0.8456, 0.7971], ["O", 0.1375, 0.5193, 0.7697], ["O", 0.6656, 0.2046, 0.6827], ["Hf", 0.9688, 0.5319, 0.6309], ["O", 0.2597, 0.9103, 0.6352], ["O", 0.9526, 0.3524, 0.762], ["Hf", 0.0309, 0.6926, 0.8887], ["O", 0.9789, 0.209, 0.6563], ["Hf", 0.9437, 0.1722, 0.7689], ["O", 0.4022, 0.1847, 0.9277], ["Hf", 0.3273, 0.6895, 0.8583], ["Hf", 0.635, 0.9725, 0.6263], ["Hf", 0.915, 0.4144, 0.9342], ["O", 0.3599, 0.7235, 0.6105], ["O", 0.7649, 0.0289, 0.9357], ["O", 0.2184, 0.0441, 0.9419], ["O", 0.1955, 0.6378, 0.8895], ["O", 0.5908, 0.3954, 0.6872], ["Hf", 0.7967, 0.8308, 0.5458], ["O", 0.077, 0.2614, 0.8219], ["Hf", 0.1696, 0.4768, 0.907], ["Hf", 0.3578, 0.0136, 0.7816], ["O", 0.5541, 0.3438, 0.9245], ["Hf", 0.3189, 0.7582, 0.741], ["O", 0.5408, 0.997, 0.6928], ["O", 0.0768, 0.3627, 0.938], ["O", 0.9339, 0.4175, 0.5864], ["Hf", 0.0067, 0.3272, 0.7003], ["O", 0.6269, 0.8224, 0.657], ["O", 0.9336, 0.5303, 0.8276], ["O", 0.7763, 0.0276, 0.6484], ["Hf", 0.7254, 0.3325, 0.7194], ["O", 0.8897, 0.1661, 0.8313], ["O", 0.6411, 0.6183, 0.9891], ["O", 0.5508, 0.63, 0.5908], ["O", 0.2864, 0.0122, 0.5515], ["O", 0.4551, 0.1802, 0.6616], ["Hf", 0.2508, 0.2309, 0.7376], ["O", 0.3317, 0.5066, 0.5673], ["O", 0.4831, 0.2505, 0.5489], ["O", 0.8584, 0.2238, 0.7141], ["Hf", 0.8008, 0.3425, 0.5618], ["Hf", 0.6952, 0.6654, 0.9327], ["O", 0.4614, 0.9525, 0.6129], ["O", 0.2488, 0.3187, 0.9018], ["Hf", 0.0234, 0.2784, 0.6049], ["O", 0.848, 0.8845, 0.4864], ["O", 0.3403, 0.828, 0.895], ["Hf", 0.332, 0.8825, 0.579], ["Hf", 0.8337, 0.5718, 0.7102], ["O", 0.822, 0.0671, 0.7628], ["O", 0.4844, 0.4895, 0.7771], ["Hf", 0.5512, 0.1382, 0.9209], ["Hf", 0.5166, 0.834, 0.8966], ["O", 0.6038, 0.1463, 0.9789], ["Hf", 0.3947, 0.3461, 0.9354], ["O", 0.7092, 0.728, 0.5062]]}, "structure_after_r2scan": {"lattice_angstrom": [[12.272, 0.0, 0.0], [0.0, 12.272, 0.0], [0.0, 0.0, 33.004]], "sites_fractional": [["Ga", 0.9704, 0.9808, 0.466], ["Ga", 0.2718, 0.2873, 0.4605], ["Ga", 0.9622, 0.4937, 0.4785], ["Ga", 0.2652, 0.783, 0.4702], ["Ga", 0.4476, 0.9703, 0.4731], ["Ga", 0.7755, 0.2805, 0.4651], ["Ga", 0.4795, 0.4828, 0.4571], ["Ga", 0.7642, 0.7859, 0.4507], ["Sb", 0.1136, 0.3932, 0.4242], ["Sb", 0.3653, 0.1227, 0.4209], ["Sb", 0.1239, 0.8817, 0.4198], ["Sb", 0.3684, 0.6366, 0.4209], ["Sb", 0.6282, 0.3745, 0.4169], ["Sb", 0.8746, 0.1306, 0.42], ["Sb", 0.6031, 0.8884, 0.4178], ["Sb", 0.8771, 0.6253, 0.4196], ["Ga", 0.0055, 0.2554, 0.3741], ["Ga", 0.2458, 0.002, 0.3716], ["Ga", 0.006, 0.7502, 0.3728], ["Ga", 0.2452, 0.5038, 0.374], ["Ga", 0.4986, 0.2423, 0.3731], ["Ga", 0.7463, 0.0057, 0.373], ["Ga", 0.4988, 0.7485, 0.3716], ["Ga", 0.7517, 0.504, 0.3713], ["Sb", 0.125, 0.125, 0.3254], ["Sb", 0.375, 0.375, 0.3254], ["Sb", 0.125, 0.625, 0.3254], ["Sb", 0.375, 0.875, 0.3254], ["Sb", 0.625, 0.125, 0.3254], ["Sb", 0.875, 0.375, 0.3254], ["Sb", 0.625, 0.625, 0.3254], ["Sb", 0.875, 0.875, 0.3254], ["Ga", 0.0, 0.0, 0.2789], ["Ga", 0.25, 0.25, 0.2789], ["Ga", 0.0, 0.5, 0.2789], ["Ga", 0.25, 0.75, 0.2789], ["Ga", 0.5, 0.0, 0.2789], ["Ga", 0.75, 0.25, 0.2789], ["Ga", 0.5, 0.5, 0.2789], ["Ga", 0.75, 0.75, 0.2789], ["Sb", 0.125, 0.375, 0.2324], ["Sb", 0.375, 0.125, 0.2324], ["Sb", 0.125, 0.875, 0.2324], ["Sb", 0.375, 0.625, 0.2324], ["Sb", 0.625, 0.375, 0.2324], ["Sb", 0.875, 0.125, 0.2324], ["Sb", 0.625, 0.875, 0.2324], ["Sb", 0.875, 0.625, 0.2324], ["Ga", 0.0, 0.25, 0.1859], ["Ga", 0.25, 0.0, 0.1859], ["Ga", 0.0, 0.75, 0.1859], ["Ga", 0.25, 0.5, 0.1859], ["Ga", 0.5, 0.25, 0.1859], ["Ga", 0.75, 0.0, 0.1859], ["Ga", 0.5, 0.75, 0.1859], ["Ga", 0.75, 0.5, 0.1859], ["Sb", 0.125, 0.125, 0.1394], ["Sb", 0.375, 0.375, 0.1394], ["Sb", 0.125, 0.625, 0.1394], ["Sb", 0.375, 0.875, 0.1394], ["Sb", 0.625, 0.125, 0.1394], ["Sb", 0.875, 0.375, 0.1394], ["Sb", 0.625, 0.625, 0.1394], ["Sb", 0.875, 0.875, 0.1394], ["Ga", 0.9994, 0.9897, 0.0894], ["Ga", 0.2564, 0.244, 0.0945], ["Ga", 0.0029, 0.501, 0.0927], ["Ga", 0.2492, 0.7549, 0.0904], ["Ga", 0.5065, 0.9869, 0.0927], ["Ga", 0.7529, 0.2456, 0.0938], ["Ga", 0.5037, 0.4945, 0.0929], ["Ga", 0.7594, 0.7484, 0.089], ["Sb", 0.141, 0.3802, 0.0508], ["Sb", 0.3638, 0.1006, 0.0504], ["Sb", 0.1195, 0.8639, 0.0368], ["Sb", 0.3786, 0.6219, 0.0464], ["Sb", 0.6292, 0.3663, 0.0475], ["Sb", 0.8644, 0.1152, 0.0446], ["Sb", 0.6325, 0.8755, 0.04], ["Sb", 0.8922, 0.6247, 0.0412], ["Ga", 0.9972, 0.261, 0.0151], ["Ga", 0.2032, 0.0377, 0.9987], ["Ga", 0.0443, 0.7012, 0.9841], ["Ga", 0.2458, 0.5137, 0.9994], ["Ga", 0.5033, 0.2204, 0.0132], ["Ga", 0.7146, 0.0339, 0.9903], ["Ga", 0.5341, 0.7098, 0.0034], ["Ga", 0.7529, 0.4966, 0.0039], ["O", 0.674, 0.6599, 0.6976], ["O", 0.6926, 0.9724, 0.5583], ["O", 0.3529, 0.5275, 0.8388], ["O", 0.0729, 0.198, 0.7287], ["Hf", 0.5611, 0.5626, 0.8302], ["Hf", 0.8009, 0.8681, 0.8973], ["O", 0.0237, 0.7539, 0.933], ["O", 0.3876, 0.2861, 0.8354], ["Hf", 0.8128, 0.1247, 0.8835], ["O", 0.6161, 0.1261, 0.6056], ["O", 0.816, 0.6126, 0.6417], ["O", 0.7871, 0.7672, 0.9456], ["O", 0.1361, 0.4151, 0.8531], ["O", 0.3076, 0.6797, 0.7884], ["O", 0.0133, 0.5653, 0.6862], ["O", 0.5205, 0.0542, 0.5088], ["O", 0.2239, 0.3667, 0.7841], ["O", 0.2515, 0.5781, 0.6433], ["O", 0.92, 0.9836, 0.8833], ["O", 0.4014, 0.2972, 0.7399], ["O", 0.4726, 0.9602, 0.9092], ["O", 0.7343, 0.5098, 0.5537], ["Hf", 0.0368, 0.0806, 0.8516], ["Hf", 0.0875, 0.8707, 0.8004], ["Hf", 0.7873, 0.9472, 0.7922], ["O", 0.1298, 0.5791, 0.9738], ["Hf", 0.1566, 0.1174, 0.5365], ["O", 0.5339, 0.5145, 0.5114], ["Hf", 0.1782, 0.5458, 0.699], ["O", 0.4901, 0.7036, 0.7347], ["O", 0.5224, 0.7208, 0.9454], ["Hf", 0.5121, 0.171, 0.7132], ["O", 0.3645, 0.0101, 0.8378], ["O", 0.8887, 0.3519, 0.9913], ["O", 0.6524, 0.1897, 0.8832], ["O", 0.4694, 0.6918, 0.852], ["Hf", 0.5614, 0.8491, 0.7185], ["O", 0.2237, 0.8863, 0.7671], ["O", 0.0659, 0.6508, 0.6073], ["O", 0.9949, 0.5228, 0.9091], ["O", 0.691, 0.6314, 0.8088], ["O", 0.367, 0.863, 0.5031], ["O", 0.188, 0.1299, 0.874], ["Hf", 0.319, 0.5088, 0.7786], ["O", 0.2042, 0.7268, 0.6965], ["Hf", 0.3796, 0.9969, 0.6622], ["O", 0.4832, 0.1269, 0.7748], ["O", 0.2486, 0.1561, 0.7877], ["O", 0.1585, 0.7245, 0.4994], ["O", 0.17, 0.3787, 0.7059], ["O", 0.712, 0.7519, 0.5808], ["O", 0.7784, 0.5031, 0.9456], ["O", 0.1037, 0.1585, 0.9897], ["Hf", 0.2073, 0.7444, 0.6325], ["O", 0.6404, 0.542, 0.8844], ["O", 0.2999, 0.4697, 0.9485], ["Hf", 0.1304, 0.1928, 0.9303], ["O", 0.9956, 0.5741, 0.5222], ["O", 0.6793, 0.8752, 0.7579], ["O", 0.0239, 0.0222, 0.7938], ["Hf", 0.431, 0.4081, 0.5414], ["O", 0.0387, 0.0408, 0.5089], ["O", 0.9383, 0.8081, 0.5514], ["O", 0.2169, 0.238, 0.5075], ["O", 0.7099, 0.2424, 0.5155], ["O", 0.8746, 0.7411, 0.8664], ["O", 0.5115, 0.6005, 0.6576], ["Hf", 0.6043, 0.1424, 0.5438], ["Hf", 0.5426, 0.5492, 0.7144], ["O", 0.6547, 0.7851, 0.8868], ["O", 0.1094, 0.7346, 0.8325], ["Hf", 0.0622, 0.4603, 0.7998], ["O", 0.0497, 0.3955, 0.6434], ["O", 0.3931, 0.2972, 0.9886], ["O", 0.5966, 0.3874, 0.8337], ["O", 0.6211, 0.2618, 0.752], ["Hf", 0.7784, 0.1685, 0.6318], ["Hf", 0.2815, 0.9792, 0.8856], ["O", 0.6979, 0.4874, 0.7355], ["O", 0.3967, 0.8531, 0.6879], ["O", 0.8857, 0.6452, 0.7509], ["Hf", 0.4971, 0.298, 0.7923], ["O", 0.1783, 0.8098, 0.575], ["Hf", 0.6523, 0.6792, 0.635], ["Hf", 0.3961, 0.576, 0.6118], ["Hf", 0.6398, 0.6239, 0.539], ["O", 0.3851, 0.3776, 0.4817], ["O", 0.1405, 0.9408, 0.8529], ["O", 0.117, 0.187, 0.5873], ["O", 0.8646, 0.211, 0.579], ["O", 0.8168, 0.3091, 0.8986], ["O", 0.3433, 0.552, 0.7205], ["O", 0.4398, 0.8934, 0.7602], ["O", 0.8648, 0.3796, 0.4945], ["Hf", 0.5463, 0.2955, 0.6282], ["O", 0.9863, 0.1653, 0.9056], ["O", 0.8507, 0.4236, 0.6832], ["O", 0.7362, 0.9775, 0.8505], ["Hf", 0.0628, 0.7081, 0.5457], ["Hf", 0.8479, 0.6749, 0.8068], ["O", 0.3296, 0.0945, 0.7143], ["O", 0.6987, 0.3178, 0.6034], ["O", 0.466, 0.4225, 0.6045], ["Hf", 0.2256, 0.2698, 0.8379], ["Hf", 0.6627, 0.3704, 0.8884], ["O", 0.9086, 0.8336, 0.7949], ["O", 0.1522, 0.5529, 0.7625], ["O", 0.6629, 0.2128, 0.6748], ["Hf", 0.9636, 0.5368, 0.6285], ["O", 0.2583, 0.9179, 0.6327], ["O", 0.9785, 0.3802, 0.7609], ["Hf", 0.0235, 0.671, 0.8825], ["O", 0.9281, 0.219, 0.655], ["Hf", 0.9485, 0.1725, 0.7714], ["O", 0.4212, 0.1751, 0.9168], ["Hf", 0.2931, 0.6801, 0.8491], ["Hf", 0.6321, 0.9597, 0.6159], ["Hf", 0.9095, 0.3994, 0.9351], ["O", 0.3526, 0.7358, 0.605], ["O", 0.7341, 0.0158, 0.9329], ["O", 0.2245, 0.0417, 0.9424], ["O", 0.1857, 0.6137, 0.8885], ["O", 0.57, 0.3949, 0.6812], ["Hf", 0.7903, 0.8477, 0.5389], ["O", 0.0622, 0.2272, 0.8192], ["Hf", 0.1598, 0.4643, 0.9132], ["Hf", 0.3551, 0.025, 0.7789], ["O", 0.5501, 0.3681, 0.928], ["Hf", 0.3278, 0.7719, 0.7368], ["O", 0.5384, 0.0123, 0.6925], ["O", 0.0678, 0.3467, 0.9439], ["O", 0.927, 0.4192, 0.5836], ["Hf", 0.9938, 0.3328, 0.7008], ["O", 0.6175, 0.829, 0.6545], ["O", 0.9574, 0.5658, 0.8274], ["O", 0.772, 0.0123, 0.6386], ["Hf", 0.7199, 0.3352, 0.7127], ["O", 0.8744, 0.1515, 0.8307], ["O", 0.6433, 0.609, 0.9904], ["O", 0.5441, 0.6376, 0.5859], ["O", 0.2789, 0.0277, 0.5515], ["O", 0.4445, 0.1894, 0.6567], ["Hf", 0.2385, 0.2437, 0.7366], ["O", 0.3321, 0.5198, 0.559], ["O", 0.4996, 0.2601, 0.5592], ["O", 0.8549, 0.2507, 0.7282], ["Hf", 0.7944, 0.36, 0.5549], ["Hf", 0.6847, 0.6512, 0.9326], ["O", 0.4597, 0.958, 0.6074], ["O", 0.2413, 0.3077, 0.9043], ["Hf", 0.9996, 0.2769, 0.6056], ["O", 0.8455, 0.894, 0.4805], ["O", 0.3218, 0.816, 0.8853], ["Hf", 0.3256, 0.8901, 0.5727], ["Hf", 0.8169, 0.5766, 0.7054], ["O", 0.8371, 0.0586, 0.7578], ["O", 0.4899, 0.4824, 0.7762], ["Hf", 0.5549, 0.0977, 0.9188], ["Hf", 0.4961, 0.8046, 0.8956], ["O", 0.5907, 0.127, 0.9781], ["Hf", 0.3942, 0.3315, 0.933], ["O", 0.7089, 0.7376, 0.5022]]}, "definitions": "The barrier for holes is the channel's valence edge less the insulator's, and that for electrons is the insulator's conduction edge less the channel's. By our own rule, the glass's valence edge passes over one filled level for every 20 anions, which in oxides usually puts it 0.2 to 0.7 eV under the highest, and with nitrogen can put it further. Its conduction edge passes over up to as many empty levels that are spread over fewer than ten atoms.", "run_times": ["r²SCAN and HSE06 on the channel's crystal in our DFT code (8 atoms): 64 s on 16 vCPUs (AMD EPYC).", "melt, quench and vibrations of the glass with PET-MAD, 6 runs (99 atoms): 858 to 1,550 s each on 4 vCPUs (AMD EPYC, Intel Xeon).", "r²SCAN relaxation of the glass in our DFT code, 6 runs (99 atoms): 121 to 575 s each on 16 vCPUs (AMD EPYC, Intel Xeon).", "levels of the glass in our DFT code, once with HSE06 and twice with dielectric-dependent PBE0, 6 runs (99 atoms): 457 to 883 s each on 16 vCPUs (AMD EPYC, Intel Xeon).", "melt and quench of the insulator on the channel with PET-MAD, 10 runs (250 atoms): 523 to 1,205 s each on 16 vCPUs (AMD EPYC, Intel Xeon).", "r²SCAN relaxation of the stack in our DFT code, 10 runs (250 atoms): 425 to 1,038 s each on 16 vCPUs (AMD EPYC, Intel Xeon)."]}